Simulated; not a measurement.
{"formula": "BaZn2As2", "space_group": "Pnma", "property": "relaxed structure and ground state", "method": {"name": "HSEsol", "program": "dft", "in_general": "The crystal is relaxed with density functional theory in a plane-wave PAW code, using HSEsol, a hybrid of PBEsol with a quarter of exact exchange at short range, with spin. DFT starts from a learned potential's guess (PET-MAD or PET-OMat) where that lies near the starting structure, and from the starting structure too where the guess goes far. A few collinear magnetic orders are tried wherever a moment survives, and the relaxation keeps the starting symmetry unless such an order lowers it. All this is at 0 K, for perfectly ordered crystals, without zero-point energy, spin–orbit coupling, a Hubbard U or long-range dispersion forces. Here r²SCAN relaxes each crystal first and searches its magnetic orders. HSEsol then relaxes it again on a coarser k-mesh, and its energy is corrected to the usual mesh by the change that r²SCAN shows between the two. In HSE06, where we tested it, that leaves an error of about 2 meV per atom in an insulator, and up to 20 in a metal. Where both functionals give a crystal no moments and a gap of over 0.15 eV, and r²SCAN shows that the coarser mesh displaces its structure, that is corrected in the same way.", "caveats": ["HSEsol keeps HSE06's screening length, which HSE06's authors chose partly by its agreement with 13 solids' measured band gaps, and this crystal may have been among them."]}, "structure": {"cell": {"a": 9.935, "b": 4.211, "c": 10.785}, "sites": [["Ba", "4c", 0.2475, 0.25, 0.3257], ["Zn", "4c", 0.0484, 0.25, 0.6164], ["Zn", "4c", 0.0976, 0.25, 0.0499], ["As", "4c", 0.3491, 0.25, 0.0389], ["As", "4c", 0.4783, 0.25, 0.6607]], "relaxed_in": "HSEsol", "starting_structure": "a measured one from the Crystallography Open Database", "before_relaxation": {"space_group": "Pnma", "cell": {"a": 10.01, "b": 4.246, "c": 10.91}, "sites": [["Ba", "4c", 0.2465, 0.25, 0.3248], ["Zn", "4c", 0.0498, 0.25, 0.6154], ["Zn", "4c", 0.0964, 0.25, 0.05], ["As", "4c", 0.348, 0.25, 0.0386], ["As", "4c", 0.4792, 0.25, 0.6618]]}}, "values": {"volume_Å3_per_atom": 22.56, "density_g_per_cm3": 6.15, "formation_energy_eV_per_atom": -0.829, "band_gap_eV": 0.68, "least_direct_gap_eV": 0.68, "magnetic_order": "none"}, "measured": ["Measured at an unlisted temperature: a = 10.010 Å, b = 4.246 Å and c = 10.910 Å (Zeitschrift für Naturforschung B 33, 151, 1978; COD 7221354). The relaxed volume is 2.7% smaller. In the measured cell, the relaxed fractional coordinates put every atom within 0.02 Å of its measured place."], "notes_on_the_results": {"notes": ["Relaxed BaZn₂As₂: space group Pnma, 20 atoms in the primitive cell, 22.56 Å³ per atom, 6.15 g/cm³", "Neighbours: Ba has 7 As at 3.25 to 3.55 Å and 3 Zn (1 at 3.33 and 2 at 3.56 Å) [2 more As at 4.22 to 4.28 Å]. Zn1 has 4 As (2 at 2.48, 1 at 2.50 and 1 at 2.59 Å) [ZnAs₄, with angles of 95, 114 and 116°]. Zn2 has 4 As (1 at 2.50, 2 at 2.54 and 1 at 2.56 Å) and 2 Zn at 3.06 Å [ZnAs₄ tetrahedron, angles 106 to 115°]. As1 has 4 Zn (2 at 2.48, 1 at 2.50 and 1 at 2.59 Å) and 3 Ba (1 at 3.25 and 2 at 3.26 Å). As2 has 4 Zn (1 at 2.50, 2 at 2.54 and 1 at 2.56 Å) and 4 Ba (2 at 3.45 and 2 at 3.55 Å).", "Formation energy: −0.829 eV per atom, from bcc Ba (space group Im-3m), hcp Zn (space group P6_3/mmc) and black As (space group Cmce; HSEsol puts this form 19 meV per atom lower than grey As).", "Magnetism: no moments.", "r²SCAN had relaxed the crystal to 23.16 Å³ per atom.", "Band gap (HSEsol): 0.68 eV, direct, at Γ. On this structure r²SCAN's gap is 0.50 eV, and direct."]}, "run_times": {"this_calculation": ["r²SCAN single point, 5 runs (20 atoms): from 12 s (20 k-points) to 40 s (96 k-points) on 4 vCPUs, summing to 2.3 min.", "r²SCAN relaxation (20 atoms, 40 k-points, 5 steps): 40 s on 16 vCPUs (Intel Xeon).", "HSEsol relaxation (20 atoms, 20 k-points, 4 steps): 8.9 min on 16 vCPUs (AMD EPYC).", "r²SCAN single point with band energies (20 atoms, 60 k-points, bands at 84 k-points): 21 s on 16 vCPUs (Intel Xeon).", "r²SCAN single point with band energies (20 atoms, 60 k-points, bands at 4 k-points): 20 s on 4 vCPUs (AMD EPYC).", "HSEsol single point (20 atoms, 32 k-points): 59 s on 32 vCPUs (AMD EPYC).", "Together these used 3.3 vCPU-hours."]}}